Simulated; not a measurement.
{"formula": "GdPdBi", "space_group": "F-43m", "property": "relaxed structure and ground state", "method": {"name": "r²SCAN+rVV10", "program": "dft", "spin_orbit_shift_from": {"band gap": "r²SCAN+rVV10+SOC", "formation energy": "r²SCAN+rVV10+SOC"}, "in_general": "The crystal is relaxed with density functional theory in a plane-wave PAW code, using r²SCAN+rVV10, with spin. That is r²SCAN, a meta-GGA functional, with the nonlocal rVV10 term for dispersion forces. DFT starts from a learned potential's guess (PET-MAD or PET-OMat) where that lies near the starting structure, and from the starting structure too where the guess goes far. A few collinear magnetic orders are tried wherever a moment survives, and the relaxation keeps the starting symmetry unless such an order lowers it. All this is at 0 K, for perfectly ordered crystals, without zero-point energy, spin–orbit coupling or a Hubbard U."}, "values": {"volume_Å3_per_atom": 25.0, "density_g_per_cm3": 10.47, "formation_energy_eV_per_atom": -1.021, "cohesive_energy_eV_per_atom": 4.78, "band_gap_eV": 0.25, "least_direct_gap_eV": 0.32, "formation_energy_with_spin_orbit_eV_per_atom": -0.99, "band_gap_with_spin_orbit_eV": 0.1, "magnetic_order": "antiferromagnetic", "net_spin_moment_μB_per_formula_unit": 0.0, "largest_atomic_spin_moment_μB": 7.07}, "structure": {"cell": {"a": 6.694}, "sites": [["Gd", "4a", 0, 0, 0], ["Pd", "4c", 0.25, 0.25, 0.25], ["Bi", "4b", 0.5, 0.5, 0.5]], "relaxed_in": "r²SCAN+rVV10", "starting_structure": "a calculated one from the Materials Project", "before_relaxation": {"space_group": "F-43m", "cell": {"a": 6.736}, "sites": [["Gd", "4a", 0, 0, 0], ["Pd", "4c", 0.25, 0.25, 0.25], ["Bi", "4b", 0.5, 0.5, 0.5]]}}, "notes_on_the_results": {"notes": ["Relaxed GdPdBi: space group F-43m, 3 atoms in the primitive cell, 25.00 Å³ per atom, 10.47 g/cm³", "Neighbours: Gd has 4 Pd at 2.90 Å and 6 Bi at 3.35 Å. Pd has 4 Bi at 2.90 Å and 4 Gd at 2.90 Å. Bi has 4 Pd at 2.90 Å and 6 Gd at 3.35 Å.", "Formation energy: −1.021 eV per atom, from ferromagnetic hcp Gd (space group P6_3/mmc), fcc Pd (space group Fm-3m, ferromagnetic in r²SCAN+rVV10, unlike the real metal; the moments lower it by about 10 meV per atom) and rhombohedral Bi (space group R-3m).", "Magnetism: antiferromagnetic, with no net moment. Spins are opposed in half of the Gd–Gd pairs at 4.73 Å and in all at 6.69 Å. The spins form alternating (111) layers, 3.9 Å apart. The moments within atomic spheres, whose radii are about 0.4 of each atom's shortest bond and so grow with it, are Gd ±7.07 μB.", "This is the lowest state found from four collinear starts. On the structure relaxed from parallel spins, rougher runs with fewer k-points give the states these energies in meV per Gd, by the share of Gd–Gd pairs that are opposed: this order (half at 4.73 Å and all at 6.69 Å), −8.6; 2/3 at 4.73 Å and 1/3 at 6.69 Å, −4.8; 2/3 at 4.73 Å and none at 6.69 Å, −3.7; parallel, 0. With the full k-points, and relaxed only where that promised a gain, this state lies 8.8 meV per Gd below parallel spins. This order promised next to none, so its structure is the one to which the parallel start relaxed.", "Band gap (r²SCAN+rVV10): 0.25 eV, indirect. The least direct gap is 0.32 eV. That is in the zone of the magnetic cell, which is twice as large as the crystal's primitive cell and folds its bands.", "Band gap in r²SCAN+rVV10, with spin–orbit coupling: 0.10 eV, against 0.25 eV without it. The gaps alone don't show whether the coupling has inverted the bands.", "Spin moments in μB with the coupling (and without it, on the same k-mesh), started from the ground state's own along c: Gd 7.04 (7.07). Orbital moments aren't counted.", "In r²SCAN+rVV10 the coupling raises the formation energy by 0.031 eV per atom, to −0.990."]}, "run_times": {"this_calculation": ["r²SCAN+rVV10 single point, 7 runs (spin-polarised): from 5 s (3 atoms, 432 k-points, light settings) to 21 s (12 atoms, 128 k-points, light settings) on 4 vCPUs (AMD EPYC), summing to 73 s.", "r²SCAN+rVV10 single point (6 atoms, 1,372 k-points, spin-polarised): 20 s on 16 vCPUs (AMD EPYC).", "r²SCAN+rVV10 relaxation (3 atoms, 8×8×8 k-mesh, spin-polarised, 4 steps): 13 s on 4 vCPUs (AMD EPYC).", "r²SCAN+rVV10 relaxation (3 atoms, 14×14×14 k-mesh, spin-polarised, 3 steps): 10 s on 16 vCPUs (AMD EPYC).", "r²SCAN+rVV10 single point with band energies, 3 runs (6 atoms, 1,372 k-points, spin-polarised): from 12 s (bands at 3 k-points) to 22 s (bands at 99 k-points) on 16 vCPUs (AMD EPYC), summing to 50 s.", "r²SCAN+rVV10+SOC single point with band energies, 2 runs (6 atoms, 108 k-points): 80 s (bands at 9 k-points) and 3.0 min (with a search for the band edges over many further k-points) on 16 vCPUs (AMD EPYC).", "Together these used 96 vCPU-minutes."]}}